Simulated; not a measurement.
{"formula": "BaZn2", "space_group": "C2/c", "property": "relaxed structure and formation energy", "method": {"name": "r²SCAN", "program": "dft", "known_error": "On alloys and other crystals with few anions or none in our tests, it missed measured formation enthalpies by 0.05 eV per atom and volumes by 1.5% on average."}, "notes": ["A learned potential took the relaxation's first steps, and DFT finished it. No distortion of lower symmetry was looked for, except any that an order of spins or orbitals brings, so the crystal may be unstable against one.", "The hull is built from a list of measured and predicted phases of these elements, in the same method. Most of those were relaxed by a learned potential and then loosely by DFT, which in a few left the potential's cell as it was.", "The states at the Fermi level are averaged over about 0.1 eV.", "The formation energy is relative to bcc Ba and hcp Zn."], "values": {"formation_energy_eV_per_atom": -0.203, "energy_above_hull_meV_per_atom": 25, "cohesive_energy_eV_per_atom": 1.86, "band_gap_eV": 0.0, "states_at_fermi_level_per_eV_per_atom": 0.54, "unenhanced_sommerfeld_coefficient_mJ_per_K2_per_mol_of_atoms": 1.27, "density_g_per_cm3": 5.76, "volume_Å3_per_atom": 25.76, "magnetic_order": "none", "dimensions_of_bonding": 3, "is_polar": false, "nearest_neighbours_Å": {"Zn–Zn": 2.7, "Ba–Zn": 3.3}, "neighbours": {"Ba": "12 Zn at 3.30 to 3.78 Å and 2 Ba at 3.77 Å", "Zn": "4 Zn (2 at 2.70 and 2 at 2.91 Å) and 6 Ba at 3.30 to 3.78 Å"}, "lowest_mixture_of_other_formulas": [{"formula": "Ba2Zn3", "space_group": "Immm", "share_of_atoms": 0.714, "formation_energy_eV_per_atom": -0.215, "structure_is_from": "Alexandria"}, {"formula": "BaZn5", "space_group": "Cmcm", "share_of_atoms": 0.286, "formation_energy_eV_per_atom": -0.26, "structure_is_from": "the Materials Project"}], "energy_above_that_mixture_meV_per_atom": 25}, "structure": {"cell": {"a": 9.52, "b": 7.549, "c": 5.049, "beta": 121.59}, "sites": [["Ba", "4e", 0, 0.1859, 0.25], ["Zn", "8f", 0.1665, 0.4046, 0.9159]], "relaxed_in": "r²SCAN", "before_relaxation": {"source": "a calculated one from the Materials Project", "space_group": "C2/c", "cell": {"a": 9.504, "b": 7.574, "c": 5.074, "beta": 121.18}, "sites": [["Ba", "4e", 0, 0.187, 0.25], ["Zn", "8f", 0.1667, 0.4041, 0.9148]]}}, "notes_on_the_results": {"notes": ["The crystal's structure is within 0.1 Å of space group Imma.", "No lower state came from starting with parallel spins."]}, "run_times": {"relaxation_and_ground_state": ["r²SCAN single point, 4 runs (6 atoms): from 4 s (224 k-points, light settings) to 19 s (224 k-points, spin-polarised, light settings) on 4 vCPUs (AMD EPYC), summing to 44 s.", "r²SCAN relaxation, 2 runs (6 atoms, 10 steps): 65 s (594 k-points) and 66 s (256 k-points) on 16 vCPUs.", "r²SCAN single point with band energies (6 atoms, 288 k-points, bands at 375 k-points): 8 s on 16 vCPUs (AMD EPYC).", "Together these used 40 vCPU-minutes."]}}